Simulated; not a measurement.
{"formula": "Li15Pd4", "space_group": "I-43d", "property": "dilute substitutional solute", "of": {"solute": "Mg"}, "method": {"name": "r²SCAN supercell, relaxed in a fixed cell and corrected for its strain", "program": "dft", "known_error": "In pure non-magnetic metals, plain r²SCAN missed 22 measured heats of solution by 0.13 eV on average and up to 0.5, 32 changes of volume by 0.6 Å³ and up to 3.8, with transition metals' the worst, and 18 bindings with a vacancy by 0.07 eV and up to 0.2, and all three heats at saturation were 0.3 to 0.7 eV too high; no compound was checked."}, "notes": ["One atom of Mg took the place of one of Li or Pd in a supercell of 76 atoms that repeats every 10.6 Å, and the atoms were relaxed in the fixed cell. Each of three unlike sites was calculated.", "An element's sites are numbered in the order in which the structure lists them."], "values": {"replaces": "Li", "site": ["Li", "12a", 0.375, 0, 0.25], "heat_of_solution_from_its_element_eV": -0.31, "chemical_potential_of_the_replaced_atom_for_that_heat_from_its_element_eV": -0.05, "heat_of_solution_at_saturation_eV": 0.09, "change_of_volume_Å3_per_solute_atom": 4.2}, "structure": {"cell": {"a": 10.6}, "sites": [["Li", "12a", 0.375, 0, 0.25], ["Li", "48e", 0.0398, 0.38, 0.1545], ["Pd", "16c", 0.2049, 0.2049, 0.2049]], "relaxed_in": "r²SCAN", "starting_structure": "a calculated one from the Materials Project"}, "ground_state": {"method": "r²SCAN", "program": "dft", "energy_above_hull_meV_per_atom": 0, "magnetic_order": "none"}, "notes_on_the_results": {"notes": ["Its heat of solution on Li1 is −0.31 eV, counted from hcp Mg (space group P6_3/mmc), so dissolving it gives off heat. That is for the growth of the host that favours the solute most, with a chemical potential, counted from the element at 0 K, of −0.05 eV for Li, in equilibrium with solid Li₂Pd from the Materials Project. The heat would be −0.27 eV on Li2 and 0.39 eV on Pd, in the growth that favours each. So those differences needn't be site preferences. The Mg prefers the site of Li1 to that of Pd by 0.87 eV where the host is grown poorest in Li, and the site of Li1 to that of Pd by 0.65 eV where it is poorest in Pd. At saturation the heat on Li1 is 0.09 eV, with chemical potentials, counted from the elements at 0 K, of −0.36 eV for Mg and 0.00 eV for Li, in equilibrium with elemental Li and solid LiMg₄Pd₃ from Alexandria. That heat depends on how stable solid LiMg₄Pd₃ really is, for which only a predicted structure was used. The higher the heat at saturation, the less dissolves.", "With the Mg on Li1, relaxing moves the nearest atoms: 8 Li by 0.08 Å outwards on average; 4 Pd by 0.07 Å inwards. The Mg stays on the site, and as nearest neighbours has 4 Pd at 2.79 Å and 8 Li at 2.81 to 2.85 Å. By the cell's stress and the host's bulk modulus, each atom of Mg would swell the crystal by 4.2 Å³, or 27% of a mean atom's volume. This state has no moments, and no run started with one on the solute.", "On Li2 the Mg would change the volume by +5.2 Å³, and has 3 Pd at 2.63 to 2.74 Å and 7 Li at 2.78 to 2.97 Å. On Pd it would change the volume by +20.8 Å³, and has 12 Li at 2.86 to 3.01 Å.", "No site between the atoms was calculated. Each cell was relaxed again after the Mg had been pushed 0.3 Å off its place, so that no symmetry could hold it. That gained no more than 0.02 eV. A lower form may still have been missed. Zero-point motion and the entropy of vibrations are left out."]}, "run_times": {"this_property": ["Choice of a supercell: 3 s on 16 vCPUs (AMD EPYC).", "r²SCAN single point, 9 runs: from 18 s (38 atoms, 256 k-points) to 4.8 min (76 atoms, 3×3×3 k-mesh, spin-polarised) on 16 vCPUs, summing to 12 min.", "r²SCAN relaxation in a fixed cell, 9 runs (76 atoms, 3×3×3 k-mesh): from 20 s to 1.9 min (both of those: 4 steps) on 16 vCPUs, summing to 8.9 min.", "Together these used 5.7 vCPU-hours.", "Its runs, timed or not, include those on the perfect crystal, but not any shared ones behind its elements' energies and its competing phases."]}}